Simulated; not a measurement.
{"formula": "Y2CoNi3", "space_group": "R-3m", "property": "magnetocrystalline anisotropy and orbital moments", "method": {"name": "r²SCAN with spin–orbit coupling, in the projected form, by second variation, summed by tetrahedra", "program": "dft", "known_error": "On 20 ferromagnetic metals in our tests, given their measured structures and orders, it had the measured easy direction for 16 and the anisotropy constant within a factor of two for 10, but another order can reverse its sign. r²SCAN has no unique form for spins that can tilt. On 60 random magnets with small cells, in the DFT code but with smearing, older PAW data and coarser k-meshes, the spin–orbit part in its multicollinear form, which we trust less, differed from the projected form's by a median of 21%, and had the other sign for 6. In the projected form, second variation came within 10% of self-consistent runs for 56 of the 58 of those that had both."}, "notes": ["The anisotropy is for 0 K, and includes the dipolar energy. We haven't tested the orbital moments against measurements.", "The remaining notes are on the crystal's structure and ground state.", "r²SCAN puts the magnetic metals Cr, Fe and Co too low in energy beside many of their compounds, so one that has been made can seem unstable, most of all where that element is among its competing phases.", "r²SCAN can give a metal moments that are too large, or that the real one lacks, and can choose the wrong order."], "caution": "The crystal's structure or ground state is in some doubt; see the notes after the results.", "values": {"anisotropy_constant_MJ_per_m3": 0.38, "anisotropy_energy_meV_per_magnetic_atom": 0.22, "easy_axis": "[0.05 0.10 1]", "hard_axis": "[0.50 1 −0.01]", "direction_is_clear_of_the_k_point_error": true, "orbital_moments_μB": {"spins along [0.05 0.10 1]": {"Ni": 0.015, "Co": 0.084}, "spins along a": {"Ni": 0.018, "Co": 0.077}}}, "structure": {"cell": {"a": 5.067, "c": 12.307}, "sites": [["Y", "6c", 0, 0, 0.3747], ["Ni", "9d", 0.5, 0, 0.5], ["Co", "3a", 0, 0, 0]], "relaxed_in": "r²SCAN", "starting_structure": "a guess, made by putting other elements into a known structure and scaling its cell"}, "ground_state": {"method": "r²SCAN", "program": "dft", "energy_above_hull_meV_per_atom": 61, "magnetic_order": "antiferromagnetic"}, "notes_on_the_results": {"notes": ["In the calculated order, spins are opposed in 1/3 of the Co–Co pairs at 5.04 Å and in 2/3 at 5.07 Å. The real crystal's pattern can be another.", "Spin–orbit coupling is added to the collinear state by second variation. In r²SCAN the spin moments within atomic spheres are Y ±0.05; Ni ±0.23 and 0.00; Co ±1.43 μB.", "The easiest direction is [0.05 0.10 1]. Spins along a cost 0.217 meV per magnetic atom more, and along [0.50 1 −0.01], the hardest, 0.284. The barrier between the first two is K = 0.381 MJ/m³, to within about 0.008 from the k-points and how they are summed. The order has less symmetry than the crystal, and this is for the domain whose spins are reversed by the shortest step along [1 2 −1] and kept by that along [211].", "In meV per magnetic atom, the energy along a less that along [0.05 0.10 1] is made of +0.221 from spin–orbit coupling in second variation with smearing, −0.009 from removing the smearing and +0.005 from the dipolar fields between the atoms (without a sample's shape). Half the change in each element's spin–orbit energy is Y −0.017, Ni +0.020, Co +0.219. That splits what two elements cause together equally between them, and would add up to the first part if second order were exact.", "Orbital moments are means over a site's atoms, projected on orthogonalised (Löwdin) atomic orbitals, in second variation, and positive where parallel to the atom's spin.", "The dipolar part is summed over the spin density of the run without spin–orbit coupling. It leaves out each atom's field on itself, taking an atom to be all the points that lie nearest to it. With touching spheres as the atoms, it would be +0.007 meV per magnetic atom, in place of +0.005.", "In its projected form, r²SCAN sees the spin density only along the direction that is being tested, so a tilt of the spins away from that direction has no exchange field.", "The finest k-mesh has 1,920 points. The directions' energies are summed on it by tetrahedra, which have no smearing but converge more slowly with the k-mesh. The density, the spin and orbital moments and the elements' shares have a Gaussian smearing of 0.1 eV. The PAW data and the cutoff, of 561 eV, are the defaults of the DFT code.", "The remaining notes are on the crystal's structure and ground state.", "In its magnetic order, a distortion strains the crystal by up to 0.8%, which is averaged out in the structure that is given."]}, "run_times": {"this_property": ["r²SCAN single point (12 atoms, 240 k-points, spin-polarised): 60 s on 8 vCPUs (Intel Xeon).", "NumPy and SciPy, dipolar sum over the spin density: 6 s on 8 vCPUs (Intel Xeon).", "r²SCAN single point with force-theorem magnetic anisotropy, continued from the converged state (12 atoms, 240 k-points, 1,920-point k-mesh for the non-self-consistent bands, spin-polarised): 6.3 min on 8 vCPUs (Intel Xeon).", "Together these used 59 vCPU-minutes."]}}